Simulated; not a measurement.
{"series": "on several surfaces: Ta(NMe₂)₅ binds at X–H and loses NMe₂ as HNMe₂", "what_changes": "the surface", "about": "These values are gathered from the members' own records, and the series may have further members that aren't given here. A pair of members is compared in the methods that have both. The methods disagree on it if two put it in opposite orders, each by more than any stated margin, and it's otherwise too close to tell if one is within that margin. Signs are counted likewise. A percentage is null where the mean size is within the margin. Agreement between methods doesn't show that they're right.", "quantities": [{"quantity": "the barrier from the lowest earlier minimum on the surface to the saddle, in eV", "methods_and_checks": [{"for": ["AlN(10-10), with one NH₂ on each top Al and one H on each top N", "hydroxylated monoclinic ZrO₂(-111), with 4.5 bridging OH per nm²"], "about": "Plane-wave PAW DFT on slabs in VASP 6.6.1, with no zero-point terms. A learned potential proposed the structures, r²SCAN+rVV10 converged them, and any other method is a single point on those. This sort of step missed our check against measurements. Against 4 measured apparent activation energies, of silanes with silica's OH and of water with Al–CH₃, with zero-point terms added, r²SCAN+rVV10 was off by 0.27 eV on average (31% of their mean size), and too low in 2. On the same structures the error was 0.26 eV (30%) in HSE06-D3(BJ), 0.28 eV (33%) in rev-vdW-DF2, 0.48 eV (56%) in RPBE. Of 5 differences over 0.3 eV between those cases, r²SCAN+rVV10 had the right sign in 3, and was off by 0.45 eV (55%) on average. One reference was measured in supercritical CO₂, and one is our slope through two measured rates. No barrier of a metal precursor, or on a nitride, was checked. As a rough test of energies, one molecule's ligand exchanges in r²SCAN+rVV10 released this share of a whole cycle's measured heat, which includes the film's condensation: 72% for Al₂O₃. These checks, and any counts of repeated searches, are from calculations in our DFT code, another code. On our DFT code's structures for 81 cases, VASP's barriers and energies differed from that code's by a mean 0.016 eV in r²SCAN+rVV10 (1.4% of their mean size), by 0.009 eV or less in HSE06-D3(BJ) and RPBE (under 1%), and by 0.031 eV in rev-vdW-DF2 (3%). In the 38 quickest of 64 cases that were repeated whole, r²SCAN+rVV10's values differed by a median 0.013 eV (1%). But three of those searches ended with another path or site, and had values up to fourfold, or 1.5 eV, apart. RPBE has no dispersion term, so can put a state that dispersion binds, as it does a large adsorbed molecule, far too high. The methods' agreement is therefore also counted without it."}, {"for": ["Si(100)-(2×1), with one H on each dimer atom"], "about": "Plane-wave PAW DFT on slabs in VASP 6.6.1, with no zero-point terms. A learned potential proposed the structures, r²SCAN+rVV10 converged them, and any other method is a single point on those. This sort of step hasn't been checked against measurements. Where 17 of our saddles' energies from the gas were set against experiments, mostly for small molecules on silicon and metals, r²SCAN+rVV10 was off by 0.38 eV on average (70% of their mean size), and too low in 16. On the same structures the error was 0.30 eV (55%) in rev-vdW-DF2, 0.28 eV (51%) in RPBE. These checks, and any counts of repeated searches, are from calculations in our DFT code, another code. On our DFT code's structures for 81 cases, VASP's barriers and energies differed from that code's by a mean 0.016 eV in r²SCAN+rVV10 (1.4% of their mean size), by 0.009 eV or less in HSE06-D3(BJ) and RPBE (under 1%), and by 0.031 eV in rev-vdW-DF2 (3%). In the 38 quickest of 64 cases that were repeated whole, r²SCAN+rVV10's values differed by a median 0.013 eV (1%). But three of those searches ended with another path or site, and had values up to fourfold, or 1.5 eV, apart. RPBE has no dispersion term, so can put a state that dispersion binds, as it does a large adsorbed molecule, far too high. The methods' agreement is therefore also counted without it."}, {"for": ["Si(100)-(2×1), with one NH₂ and one H on each dimer, and every NH₂ on the same side of the row", "Si(100)-(2×1), with one OH and one H on each dimer, and every OH on the same side of the row", "amorphous SiO₂ with 4.1 OH per nm²", "α-cristobalite SiO₂(101) with 4.9 NH₂ per nm²"], "about": "Plane-wave PAW DFT on slabs in VASP 6.6.1, with no zero-point terms. A learned potential proposed the structures, r²SCAN+rVV10 converged them, and any other method is a single point on those. This sort of step missed our check against measurements. Against 4 measured apparent activation energies, of silanes with silica's OH and of water with Al–CH₃, with zero-point terms added, r²SCAN+rVV10 was off by 0.27 eV on average (31% of their mean size), and too low in 2. On the same structures the error was 0.26 eV (30%) in HSE06-D3(BJ), 0.28 eV (33%) in rev-vdW-DF2, 0.48 eV (56%) in RPBE. Of 5 differences over 0.3 eV between those cases, r²SCAN+rVV10 had the right sign in 3, and was off by 0.45 eV (55%) on average. One reference was measured in supercritical CO₂, and one is our slope through two measured rates. No barrier of a metal precursor, or on a nitride, was checked. As a rough test of energies, one molecule's ligand exchanges in r²SCAN+rVV10 released this share of a whole cycle's measured heat, which includes the film's condensation: 72% for Al₂O₃. These checks, and any counts of repeated searches, are from calculations in our DFT code, another code. On our DFT code's structures for 81 cases, VASP's barriers and energies differed from that code's by a mean 0.016 eV in r²SCAN+rVV10 (1.4% of their mean size), by 0.009 eV or less in HSE06-D3(BJ) and RPBE (under 1%), and by 0.031 eV in rev-vdW-DF2 (3%). In the 38 quickest of 64 cases that were repeated whole, r²SCAN+rVV10's values differed by a median 0.013 eV (1%). But three of those searches ended with another path or site, and had values up to fourfold, or 1.5 eV, apart. RPBE has no dispersion term, so can put a state that dispersion binds, as it does a large adsorbed molecule, far too high. The methods' agreement is therefore also counted without it. A value “on a cluster” is a hybrid's on the slab, corrected to the named method on a cluster that is cut from it, and so isn't independent of that hybrid's."}, {"for": ["Si(111), with one H on each top Si atom"], "about": "Plane-wave PAW DFT on slabs in VASP 6.6.1, with no zero-point terms. A learned potential proposed the structures, r²SCAN+rVV10 converged them, and any other method is a single point on those. This sort of step hasn't been checked against measurements. Where 17 of our saddles' energies from the gas were set against experiments, mostly for small molecules on silicon and metals, r²SCAN+rVV10 was off by 0.38 eV on average (70% of their mean size), and too low in 16. On the same structures the error was 0.30 eV (55%) in rev-vdW-DF2, 0.28 eV (51%) in RPBE. These checks, and any counts of repeated searches, are from calculations in our DFT code, another code. On our DFT code's structures for 81 cases, VASP's barriers and energies differed from that code's by a mean 0.016 eV in r²SCAN+rVV10 (1.4% of their mean size), by 0.009 eV or less in HSE06-D3(BJ) and RPBE (under 1%), and by 0.031 eV in rev-vdW-DF2 (3%). In the 38 quickest of 64 cases that were repeated whole, r²SCAN+rVV10's values differed by a median 0.013 eV (1%). But three of those searches ended with another path or site, and had values up to fourfold, or 1.5 eV, apart. RPBE has no dispersion term, so can put a state that dispersion binds, as it does a large adsorbed molecule, far too high. The methods' agreement is therefore also counted without it. A value “on a cluster” is a hybrid's on the slab, corrected to the named method on a cluster that is cut from it, and so isn't independent of that hybrid's."}], "members": [{"member": "AlN(10-10), with one NH₂ on each top Al and one H on each top N", "note": "Its own record lists a doubt.", "r²SCAN+rVV10": 1.19, "HSE06-D3(BJ)": 1.25, "rev-vdW-DF2": 1.27, "RPBE": 2.44}, {"member": "Si(100)-(2×1), with one H on each dimer atom", "note": "Its own record lists a doubt. Its saddle is very loose, or another motion's.", "r²SCAN+rVV10": 0.79, "HSE06-D3(BJ)": 0.75, "rev-vdW-DF2": 0.75, "RPBE": 0.71}, {"member": "Si(100)-(2×1), with one NH₂ and one H on each dimer, and every NH₂ on the same side of the row", "r²SCAN+rVV10": 0.51, "HSE06-D3(BJ)": 0.54, "rev-vdW-DF2": 0.49, "RPBE": 0.63, "ωB97M-V on a cluster": 0.62}, {"member": "Si(100)-(2×1), with one OH and one H on each dimer, and every OH on the same side of the row", "r²SCAN+rVV10": 0.05, "HSE06-D3(BJ)": 0.05, "rev-vdW-DF2": 0.03, "RPBE": 0.13, "ωB97M-V on a cluster": 0.1}, {"member": "Si(111), with one H on each top Si atom", "note": "Its own record lists a doubt.", "r²SCAN+rVV10": 1.24, "HSE06-D3(BJ)": 1.07, "rev-vdW-DF2": 1.2, "RPBE": 1.88, "ωB97M-V on a cluster": 1.22}, {"member": "amorphous SiO₂ with 4.1 OH per nm²", "note": "Its own record lists a doubt. It lies at whichever site of one amorphous patch its own search chose, so a difference from another member can be that of their sites.", "r²SCAN+rVV10": 0.02, "HSE06-D3(BJ)": 0.03, "rev-vdW-DF2": 0.02, "RPBE": 0.02, "ωB97M-V on a cluster": 0.07}, {"member": "hydroxylated monoclinic ZrO₂(-111), with 4.5 bridging OH per nm²", "note": "Its own record lists a doubt. Its largest rise ends at a product far above its lowest.", "r²SCAN+rVV10": 0.19, "HSE06-D3(BJ)": 0.23, "rev-vdW-DF2": 0.23, "RPBE": 0.56}, {"member": "α-cristobalite SiO₂(101) with 4.9 NH₂ per nm²", "r²SCAN+rVV10": 0.6, "HSE06-D3(BJ)": 0.68, "rev-vdW-DF2": 0.63, "RPBE": 1.28, "ωB97M-V on a cluster": 0.76}], "agreement": {"margin": 0.03, "all methods but RPBE and ωB97M-V on a cluster": {"on_each_member's_sign": {"agree": 6, "disagree": 0, "too_close_to_tell": 2}, "on_each_pair's_order": {"agree": 26, "disagree": 1, "too_close_to_tell": 1}}, "all methods": {"on_each_member's_sign": {"agree": 6, "disagree": 0, "too_close_to_tell": 2}, "on_each_pair's_order": {"agree": 25, "disagree": 2, "too_close_to_tell": 1}}, "HSE06-D3(BJ) against r²SCAN+rVV10": {"on_each_member's_sign": {"agree": 7, "disagree": 0, "too_close_to_tell": 1}, "on_each_pair's_order": {"agree": 26, "disagree": 1, "too_close_to_tell": 1}, "mean_difference": 0.00125, "mean_absolute_difference_as_percent_of_the_mean_size": 9.4, "mean_absolute_difference_in_changes_between_members_as_percent_of_their_mean_size": 14.8}, "rev-vdW-DF2 against r²SCAN+rVV10": {"on_each_member's_sign": {"agree": 6, "disagree": 0, "too_close_to_tell": 2}, "on_each_pair's_order": {"agree": 26, "disagree": 1, "too_close_to_tell": 1}, "mean_difference": 0.00375, "mean_absolute_difference_as_percent_of_the_mean_size": 5.9, "mean_absolute_difference_in_changes_between_members_as_percent_of_their_mean_size": 8.7}, "RPBE against r²SCAN+rVV10": {"on_each_member's_sign": {"agree": 7, "disagree": 0, "too_close_to_tell": 1}, "on_each_pair's_order": {"agree": 25, "disagree": 2, "too_close_to_tell": 1}, "mean_difference": 0.383, "mean_absolute_difference_as_percent_of_the_mean_size": 70.2, "mean_absolute_difference_in_changes_between_members_as_percent_of_their_mean_size": 90.8}, "ωB97M-V on a cluster against r²SCAN+rVV10": {"on_each_member's_sign": {"agree": 4, "disagree": 0, "too_close_to_tell": 1}, "on_each_pair's_order": {"agree": 9, "disagree": 0, "too_close_to_tell": 1}, "mean_difference": 0.07, "mean_absolute_difference_as_percent_of_the_mean_size": 16.1, "mean_absolute_difference_in_changes_between_members_as_percent_of_their_mean_size": 14.0}}}, {"quantity": "the largest rise on the whole way from the reactants to the products, any desorption included, in eV", "methods_and_checks": [{"for": ["AlN(10-10), with one NH₂ on each top Al and one H on each top N", "hydroxylated monoclinic ZrO₂(-111), with 4.5 bridging OH per nm²"], "about": "Plane-wave PAW DFT on slabs in VASP 6.6.1, with no zero-point terms. A learned potential proposed the structures, r²SCAN+rVV10 converged them, and any other method is a single point on those. This sort of step missed our check against measurements. Against 4 measured apparent activation energies, of silanes with silica's OH and of water with Al–CH₃, with zero-point terms added, r²SCAN+rVV10 was off by 0.27 eV on average (31% of their mean size), and too low in 2. On the same structures the error was 0.26 eV (30%) in HSE06-D3(BJ), 0.28 eV (33%) in rev-vdW-DF2, 0.48 eV (56%) in RPBE. Of 5 differences over 0.3 eV between those cases, r²SCAN+rVV10 had the right sign in 3, and was off by 0.45 eV (55%) on average. One reference was measured in supercritical CO₂, and one is our slope through two measured rates. No barrier of a metal precursor, or on a nitride, was checked. As a rough test of energies, one molecule's ligand exchanges in r²SCAN+rVV10 released this share of a whole cycle's measured heat, which includes the film's condensation: 72% for Al₂O₃. These checks, and any counts of repeated searches, are from calculations in our DFT code, another code. On our DFT code's structures for 81 cases, VASP's barriers and energies differed from that code's by a mean 0.016 eV in r²SCAN+rVV10 (1.4% of their mean size), by 0.009 eV or less in HSE06-D3(BJ) and RPBE (under 1%), and by 0.031 eV in rev-vdW-DF2 (3%). In the 38 quickest of 64 cases that were repeated whole, r²SCAN+rVV10's values differed by a median 0.013 eV (1%). But three of those searches ended with another path or site, and had values up to fourfold, or 1.5 eV, apart. RPBE has no dispersion term, so can put a state that dispersion binds, as it does a large adsorbed molecule, far too high. The methods' agreement is therefore also counted without it."}, {"for": ["Si(100)-(2×1), with one H on each dimer atom"], "about": "Plane-wave PAW DFT on slabs in VASP 6.6.1, with no zero-point terms. A learned potential proposed the structures, r²SCAN+rVV10 converged them, and any other method is a single point on those. This sort of step hasn't been checked against measurements. Where 17 of our saddles' energies from the gas were set against experiments, mostly for small molecules on silicon and metals, r²SCAN+rVV10 was off by 0.38 eV on average (70% of their mean size), and too low in 16. On the same structures the error was 0.30 eV (55%) in rev-vdW-DF2, 0.28 eV (51%) in RPBE. These checks, and any counts of repeated searches, are from calculations in our DFT code, another code. On our DFT code's structures for 81 cases, VASP's barriers and energies differed from that code's by a mean 0.016 eV in r²SCAN+rVV10 (1.4% of their mean size), by 0.009 eV or less in HSE06-D3(BJ) and RPBE (under 1%), and by 0.031 eV in rev-vdW-DF2 (3%). In the 38 quickest of 64 cases that were repeated whole, r²SCAN+rVV10's values differed by a median 0.013 eV (1%). But three of those searches ended with another path or site, and had values up to fourfold, or 1.5 eV, apart. RPBE has no dispersion term, so can put a state that dispersion binds, as it does a large adsorbed molecule, far too high. The methods' agreement is therefore also counted without it."}, {"for": ["Si(100)-(2×1), with one NH₂ and one H on each dimer, and every NH₂ on the same side of the row", "Si(100)-(2×1), with one OH and one H on each dimer, and every OH on the same side of the row", "amorphous SiO₂ with 4.1 OH per nm²", "α-cristobalite SiO₂(101) with 4.9 NH₂ per nm²"], "about": "Plane-wave PAW DFT on slabs in VASP 6.6.1, with no zero-point terms. A learned potential proposed the structures, r²SCAN+rVV10 converged them, and any other method is a single point on those. This sort of step missed our check against measurements. Against 4 measured apparent activation energies, of silanes with silica's OH and of water with Al–CH₃, with zero-point terms added, r²SCAN+rVV10 was off by 0.27 eV on average (31% of their mean size), and too low in 2. On the same structures the error was 0.26 eV (30%) in HSE06-D3(BJ), 0.28 eV (33%) in rev-vdW-DF2, 0.48 eV (56%) in RPBE. Of 5 differences over 0.3 eV between those cases, r²SCAN+rVV10 had the right sign in 3, and was off by 0.45 eV (55%) on average. One reference was measured in supercritical CO₂, and one is our slope through two measured rates. No barrier of a metal precursor, or on a nitride, was checked. As a rough test of energies, one molecule's ligand exchanges in r²SCAN+rVV10 released this share of a whole cycle's measured heat, which includes the film's condensation: 72% for Al₂O₃. These checks, and any counts of repeated searches, are from calculations in our DFT code, another code. On our DFT code's structures for 81 cases, VASP's barriers and energies differed from that code's by a mean 0.016 eV in r²SCAN+rVV10 (1.4% of their mean size), by 0.009 eV or less in HSE06-D3(BJ) and RPBE (under 1%), and by 0.031 eV in rev-vdW-DF2 (3%). In the 38 quickest of 64 cases that were repeated whole, r²SCAN+rVV10's values differed by a median 0.013 eV (1%). But three of those searches ended with another path or site, and had values up to fourfold, or 1.5 eV, apart. RPBE has no dispersion term, so can put a state that dispersion binds, as it does a large adsorbed molecule, far too high. The methods' agreement is therefore also counted without it. A value “on a cluster” is a hybrid's on the slab, corrected to the named method on a cluster that is cut from it, and so isn't independent of that hybrid's."}, {"for": ["Si(111), with one H on each top Si atom"], "about": "Plane-wave PAW DFT on slabs in VASP 6.6.1, with no zero-point terms. A learned potential proposed the structures, r²SCAN+rVV10 converged them, and any other method is a single point on those. This sort of step hasn't been checked against measurements. Where 17 of our saddles' energies from the gas were set against experiments, mostly for small molecules on silicon and metals, r²SCAN+rVV10 was off by 0.38 eV on average (70% of their mean size), and too low in 16. On the same structures the error was 0.30 eV (55%) in rev-vdW-DF2, 0.28 eV (51%) in RPBE. These checks, and any counts of repeated searches, are from calculations in our DFT code, another code. On our DFT code's structures for 81 cases, VASP's barriers and energies differed from that code's by a mean 0.016 eV in r²SCAN+rVV10 (1.4% of their mean size), by 0.009 eV or less in HSE06-D3(BJ) and RPBE (under 1%), and by 0.031 eV in rev-vdW-DF2 (3%). In the 38 quickest of 64 cases that were repeated whole, r²SCAN+rVV10's values differed by a median 0.013 eV (1%). But three of those searches ended with another path or site, and had values up to fourfold, or 1.5 eV, apart. RPBE has no dispersion term, so can put a state that dispersion binds, as it does a large adsorbed molecule, far too high. The methods' agreement is therefore also counted without it. A value “on a cluster” is a hybrid's on the slab, corrected to the named method on a cluster that is cut from it, and so isn't independent of that hybrid's."}], "members": [{"member": "AlN(10-10), with one NH₂ on each top Al and one H on each top N", "note": "Its own record lists a doubt.", "r²SCAN+rVV10": 1.19, "HSE06-D3(BJ)": 1.25, "rev-vdW-DF2": 1.27, "RPBE": 3.18}, {"member": "Si(100)-(2×1), with one H on each dimer atom", "note": "Its own record lists a doubt.", "r²SCAN+rVV10": 1.03, "HSE06-D3(BJ)": 0.8, "rev-vdW-DF2": 0.97, "RPBE": 1.59}, {"member": "Si(100)-(2×1), with one NH₂ and one H on each dimer, and every NH₂ on the same side of the row", "r²SCAN+rVV10": 0.64, "HSE06-D3(BJ)": 0.54, "rev-vdW-DF2": 0.54, "RPBE": 2.12, "ωB97M-V on a cluster": 0.62}, {"member": "Si(100)-(2×1), with one OH and one H on each dimer, and every OH on the same side of the row", "r²SCAN+rVV10": 1.04, "HSE06-D3(BJ)": 0.85, "rev-vdW-DF2": 0.93, "RPBE": 1.49, "ωB97M-V on a cluster": 1.02}, {"member": "Si(111), with one H on each top Si atom", "note": "Its own record lists a doubt.", "r²SCAN+rVV10": 1.24, "HSE06-D3(BJ)": 1.07, "rev-vdW-DF2": 1.2, "RPBE": 2.34, "ωB97M-V on a cluster": 1.22}, {"member": "amorphous SiO₂ with 4.1 OH per nm²", "note": "Its own record lists a doubt. It lies at whichever site of one amorphous patch its own search chose, so a difference from another member can be that of their sites.", "r²SCAN+rVV10": 0.49, "HSE06-D3(BJ)": 0.21, "rev-vdW-DF2": 0.35, "RPBE": 0.53, "ωB97M-V on a cluster": 0.38}, {"member": "hydroxylated monoclinic ZrO₂(-111), with 4.5 bridging OH per nm²", "note": "Its own record lists a doubt. Its largest rise ends at a product far above its lowest.", "r²SCAN+rVV10": 0.9, "HSE06-D3(BJ)": 0.77, "rev-vdW-DF2": 0.76, "RPBE": 1.38}, {"member": "α-cristobalite SiO₂(101) with 4.9 NH₂ per nm²", "r²SCAN+rVV10": 0.6, "HSE06-D3(BJ)": 0.68, "rev-vdW-DF2": 0.63, "RPBE": 2.07, "ωB97M-V on a cluster": 0.76}], "agreement": {"margin": 0.03, "all methods but RPBE and ωB97M-V on a cluster": {"on_each_member's_sign": {"agree": 8, "disagree": 0}, "on_each_pair's_order": {"agree": 24, "disagree": 3, "too_close_to_tell": 1}}, "all methods": {"on_each_member's_sign": {"agree": 8, "disagree": 0}, "on_each_pair's_order": {"agree": 18, "disagree": 9, "too_close_to_tell": 1}}, "HSE06-D3(BJ) against r²SCAN+rVV10": {"on_each_member's_sign": {"agree": 8, "disagree": 0}, "on_each_pair's_order": {"agree": 24, "disagree": 2, "too_close_to_tell": 2}, "mean_difference": -0.12, "mean_absolute_difference_as_percent_of_the_mean_size": 17.4, "mean_absolute_difference_in_changes_between_members_as_percent_of_their_mean_size": 44.9}, "rev-vdW-DF2 against r²SCAN+rVV10": {"on_each_member's_sign": {"agree": 8, "disagree": 0}, "on_each_pair's_order": {"agree": 25, "disagree": 2, "too_close_to_tell": 1}, "mean_difference": -0.06, "mean_absolute_difference_as_percent_of_the_mean_size": 9.8, "mean_absolute_difference_in_changes_between_members_as_percent_of_their_mean_size": 27.7}, "RPBE against r²SCAN+rVV10": {"on_each_member's_sign": {"agree": 8, "disagree": 0}, "on_each_pair's_order": {"agree": 20, "disagree": 7, "too_close_to_tell": 1}, "mean_difference": 0.946, "mean_absolute_difference_as_percent_of_the_mean_size": 106.2, "mean_absolute_difference_in_changes_between_members_as_percent_of_their_mean_size": 234.1}, "ωB97M-V on a cluster against r²SCAN+rVV10": {"on_each_member's_sign": {"agree": 5, "disagree": 0}, "on_each_pair's_order": {"agree": 9, "disagree": 1}, "mean_difference": -0.002, "mean_absolute_difference_as_percent_of_the_mean_size": 8.2, "mean_absolute_difference_in_changes_between_members_as_percent_of_their_mean_size": 27.8}}}, {"quantity": "the saddle's energy from the gas, in eV", "methods_and_checks": [{"for": ["AlN(10-10), with one NH₂ on each top Al and one H on each top N", "hydroxylated monoclinic ZrO₂(-111), with 4.5 bridging OH per nm²"], "about": "Plane-wave PAW DFT on slabs in VASP 6.6.1, with no zero-point terms. A learned potential proposed the structures, r²SCAN+rVV10 converged them, and any other method is a single point on those. This sort of step missed our check against measurements. Against 4 measured apparent activation energies, of silanes with silica's OH and of water with Al–CH₃, with zero-point terms added, r²SCAN+rVV10 was off by 0.27 eV on average (31% of their mean size), and too low in 2. On the same structures the error was 0.26 eV (30%) in HSE06-D3(BJ), 0.28 eV (33%) in rev-vdW-DF2, 0.48 eV (56%) in RPBE. Of 5 differences over 0.3 eV between those cases, r²SCAN+rVV10 had the right sign in 3, and was off by 0.45 eV (55%) on average. One reference was measured in supercritical CO₂, and one is our slope through two measured rates. No barrier of a metal precursor, or on a nitride, was checked. As a rough test of energies, one molecule's ligand exchanges in r²SCAN+rVV10 released this share of a whole cycle's measured heat, which includes the film's condensation: 72% for Al₂O₃. These checks, and any counts of repeated searches, are from calculations in our DFT code, another code. On our DFT code's structures for 81 cases, VASP's barriers and energies differed from that code's by a mean 0.016 eV in r²SCAN+rVV10 (1.4% of their mean size), by 0.009 eV or less in HSE06-D3(BJ) and RPBE (under 1%), and by 0.031 eV in rev-vdW-DF2 (3%). In the 38 quickest of 64 cases that were repeated whole, r²SCAN+rVV10's values differed by a median 0.013 eV (1%). But three of those searches ended with another path or site, and had values up to fourfold, or 1.5 eV, apart. RPBE has no dispersion term, so can put a state that dispersion binds, as it does a large adsorbed molecule, far too high. The methods' agreement is therefore also counted without it."}, {"for": ["Si(100)-(2×1), with one H on each dimer atom"], "about": "Plane-wave PAW DFT on slabs in VASP 6.6.1, with no zero-point terms. A learned potential proposed the structures, r²SCAN+rVV10 converged them, and any other method is a single point on those. This sort of step hasn't been checked against measurements. Where 17 of our saddles' energies from the gas were set against experiments, mostly for small molecules on silicon and metals, r²SCAN+rVV10 was off by 0.38 eV on average (70% of their mean size), and too low in 16. On the same structures the error was 0.30 eV (55%) in rev-vdW-DF2, 0.28 eV (51%) in RPBE. These checks, and any counts of repeated searches, are from calculations in our DFT code, another code. On our DFT code's structures for 81 cases, VASP's barriers and energies differed from that code's by a mean 0.016 eV in r²SCAN+rVV10 (1.4% of their mean size), by 0.009 eV or less in HSE06-D3(BJ) and RPBE (under 1%), and by 0.031 eV in rev-vdW-DF2 (3%). In the 38 quickest of 64 cases that were repeated whole, r²SCAN+rVV10's values differed by a median 0.013 eV (1%). But three of those searches ended with another path or site, and had values up to fourfold, or 1.5 eV, apart. RPBE has no dispersion term, so can put a state that dispersion binds, as it does a large adsorbed molecule, far too high. The methods' agreement is therefore also counted without it."}, {"for": ["Si(100)-(2×1), with one NH₂ and one H on each dimer, and every NH₂ on the same side of the row", "Si(100)-(2×1), with one OH and one H on each dimer, and every OH on the same side of the row", "amorphous SiO₂ with 4.1 OH per nm²", "α-cristobalite SiO₂(101) with 4.9 NH₂ per nm²"], "about": "Plane-wave PAW DFT on slabs in VASP 6.6.1, with no zero-point terms. A learned potential proposed the structures, r²SCAN+rVV10 converged them, and any other method is a single point on those. This sort of step missed our check against measurements. Against 4 measured apparent activation energies, of silanes with silica's OH and of water with Al–CH₃, with zero-point terms added, r²SCAN+rVV10 was off by 0.27 eV on average (31% of their mean size), and too low in 2. On the same structures the error was 0.26 eV (30%) in HSE06-D3(BJ), 0.28 eV (33%) in rev-vdW-DF2, 0.48 eV (56%) in RPBE. Of 5 differences over 0.3 eV between those cases, r²SCAN+rVV10 had the right sign in 3, and was off by 0.45 eV (55%) on average. One reference was measured in supercritical CO₂, and one is our slope through two measured rates. No barrier of a metal precursor, or on a nitride, was checked. As a rough test of energies, one molecule's ligand exchanges in r²SCAN+rVV10 released this share of a whole cycle's measured heat, which includes the film's condensation: 72% for Al₂O₃. These checks, and any counts of repeated searches, are from calculations in our DFT code, another code. On our DFT code's structures for 81 cases, VASP's barriers and energies differed from that code's by a mean 0.016 eV in r²SCAN+rVV10 (1.4% of their mean size), by 0.009 eV or less in HSE06-D3(BJ) and RPBE (under 1%), and by 0.031 eV in rev-vdW-DF2 (3%). In the 38 quickest of 64 cases that were repeated whole, r²SCAN+rVV10's values differed by a median 0.013 eV (1%). But three of those searches ended with another path or site, and had values up to fourfold, or 1.5 eV, apart. RPBE has no dispersion term, so can put a state that dispersion binds, as it does a large adsorbed molecule, far too high. The methods' agreement is therefore also counted without it. A value “on a cluster” is a hybrid's on the slab, corrected to the named method on a cluster that is cut from it, and so isn't independent of that hybrid's."}, {"for": ["Si(111), with one H on each top Si atom"], "about": "Plane-wave PAW DFT on slabs in VASP 6.6.1, with no zero-point terms. A learned potential proposed the structures, r²SCAN+rVV10 converged them, and any other method is a single point on those. This sort of step hasn't been checked against measurements. Where 17 of our saddles' energies from the gas were set against experiments, mostly for small molecules on silicon and metals, r²SCAN+rVV10 was off by 0.38 eV on average (70% of their mean size), and too low in 16. On the same structures the error was 0.30 eV (55%) in rev-vdW-DF2, 0.28 eV (51%) in RPBE. These checks, and any counts of repeated searches, are from calculations in our DFT code, another code. On our DFT code's structures for 81 cases, VASP's barriers and energies differed from that code's by a mean 0.016 eV in r²SCAN+rVV10 (1.4% of their mean size), by 0.009 eV or less in HSE06-D3(BJ) and RPBE (under 1%), and by 0.031 eV in rev-vdW-DF2 (3%). In the 38 quickest of 64 cases that were repeated whole, r²SCAN+rVV10's values differed by a median 0.013 eV (1%). But three of those searches ended with another path or site, and had values up to fourfold, or 1.5 eV, apart. RPBE has no dispersion term, so can put a state that dispersion binds, as it does a large adsorbed molecule, far too high. The methods' agreement is therefore also counted without it. A value “on a cluster” is a hybrid's on the slab, corrected to the named method on a cluster that is cut from it, and so isn't independent of that hybrid's."}], "members": [{"member": "AlN(10-10), with one NH₂ on each top Al and one H on each top N", "note": "Its own record lists a doubt.", "r²SCAN+rVV10": 0.32, "HSE06-D3(BJ)": 0.29, "rev-vdW-DF2": 0.53, "RPBE": 3.18}, {"member": "Si(100)-(2×1), with one H on each dimer atom", "note": "Its own record lists a doubt. Its saddle is very loose, or another motion's.", "r²SCAN+rVV10": -0.02, "HSE06-D3(BJ)": -0.2, "rev-vdW-DF2": -0.06, "RPBE": 1.32}, {"member": "Si(100)-(2×1), with one NH₂ and one H on each dimer, and every NH₂ on the same side of the row", "r²SCAN+rVV10": -0.23, "HSE06-D3(BJ)": -0.18, "rev-vdW-DF2": -0.13, "RPBE": 2.12, "ωB97M-V on a cluster": -0.2}, {"member": "Si(100)-(2×1), with one OH and one H on each dimer, and every OH on the same side of the row", "r²SCAN+rVV10": -0.94, "HSE06-D3(BJ)": -0.87, "rev-vdW-DF2": -0.82, "RPBE": 1.49, "ωB97M-V on a cluster": -0.96}, {"member": "Si(111), with one H on each top Si atom", "note": "Its own record lists a doubt.", "r²SCAN+rVV10": 0.64, "HSE06-D3(BJ)": 0.31, "rev-vdW-DF2": 0.56, "RPBE": 2.34, "ωB97M-V on a cluster": 0.49}, {"member": "amorphous SiO₂ with 4.1 OH per nm²", "note": "Its own record lists a doubt. It lies at whichever site of one amorphous patch its own search chose, so a difference from another member can be that of their sites.", "r²SCAN+rVV10": -1.24, "HSE06-D3(BJ)": -1.26, "rev-vdW-DF2": -1.16, "RPBE": 0.53, "ωB97M-V on a cluster": -1.17}, {"member": "hydroxylated monoclinic ZrO₂(-111), with 4.5 bridging OH per nm²", "note": "Its own record lists a doubt. Its largest rise ends at a product far above its lowest.", "r²SCAN+rVV10": -1.33, "HSE06-D3(BJ)": -1.55, "rev-vdW-DF2": -0.99, "RPBE": 1.38}, {"member": "α-cristobalite SiO₂(101) with 4.9 NH₂ per nm²", "r²SCAN+rVV10": -0.24, "HSE06-D3(BJ)": -0.16, "rev-vdW-DF2": -0.06, "RPBE": 2.07, "ωB97M-V on a cluster": -0.14}], "agreement": {"margin": 0.03, "all methods but RPBE and ωB97M-V on a cluster": {"on_each_member's_sign": {"agree": 7, "disagree": 0, "too_close_to_tell": 1}, "on_each_pair's_order": {"agree": 23, "disagree": 2, "too_close_to_tell": 3}}, "all methods": {"on_each_member's_sign": {"agree": 2, "disagree": 6}, "on_each_pair's_order": {"agree": 21, "disagree": 7}}, "HSE06-D3(BJ) against r²SCAN+rVV10": {"on_each_member's_sign": {"agree": 7, "disagree": 0, "too_close_to_tell": 1}, "on_each_pair's_order": {"agree": 24, "disagree": 1, "too_close_to_tell": 3}, "mean_difference": -0.0725, "mean_absolute_difference_as_percent_of_the_mean_size": 19.8, "mean_absolute_difference_in_changes_between_members_as_percent_of_their_mean_size": 20.6}, "rev-vdW-DF2 against r²SCAN+rVV10": {"on_each_member's_sign": {"agree": 7, "disagree": 0, "too_close_to_tell": 1}, "on_each_pair's_order": {"agree": 24, "disagree": 1, "too_close_to_tell": 3}, "mean_difference": 0.114, "mean_absolute_difference_as_percent_of_the_mean_size": 23.2, "mean_absolute_difference_in_changes_between_members_as_percent_of_their_mean_size": 18.5}, "RPBE against r²SCAN+rVV10": {"on_each_member's_sign": {"agree": 2, "disagree": 5, "too_close_to_tell": 1}, "on_each_pair's_order": {"agree": 21, "disagree": 6, "too_close_to_tell": 1}, "mean_difference": 2.18, "mean_absolute_difference_as_percent_of_the_mean_size": 352.2, "mean_absolute_difference_in_changes_between_members_as_percent_of_their_mean_size": 72.7}, "ωB97M-V on a cluster against r²SCAN+rVV10": {"on_each_member's_sign": {"agree": 5, "disagree": 0}, "on_each_pair's_order": {"agree": 9, "disagree": 0, "too_close_to_tell": 1}, "mean_difference": 0.006, "mean_absolute_difference_as_percent_of_the_mean_size": 11.2, "mean_absolute_difference_in_changes_between_members_as_percent_of_their_mean_size": 13.2}}}, {"quantity": "the adsorption energy, in eV", "methods_and_checks": [{"for": ["AlN(10-10), with one NH₂ on each top Al and one H on each top N", "hydroxylated monoclinic ZrO₂(-111), with 4.5 bridging OH per nm²"], "about": "Plane-wave PAW DFT on slabs in VASP 6.6.1, with no zero-point terms. A learned potential proposed the structures, r²SCAN+rVV10 converged them, and any other method is a single point on those. This sort of step missed our check against measurements. Against 4 measured apparent activation energies, of silanes with silica's OH and of water with Al–CH₃, with zero-point terms added, r²SCAN+rVV10 was off by 0.27 eV on average (31% of their mean size), and too low in 2. On the same structures the error was 0.26 eV (30%) in HSE06-D3(BJ), 0.28 eV (33%) in rev-vdW-DF2, 0.48 eV (56%) in RPBE. Of 5 differences over 0.3 eV between those cases, r²SCAN+rVV10 had the right sign in 3, and was off by 0.45 eV (55%) on average. One reference was measured in supercritical CO₂, and one is our slope through two measured rates. No barrier of a metal precursor, or on a nitride, was checked. As a rough test of energies, one molecule's ligand exchanges in r²SCAN+rVV10 released this share of a whole cycle's measured heat, which includes the film's condensation: 72% for Al₂O₃. These checks, and any counts of repeated searches, are from calculations in our DFT code, another code. On our DFT code's structures for 81 cases, VASP's barriers and energies differed from that code's by a mean 0.016 eV in r²SCAN+rVV10 (1.4% of their mean size), by 0.009 eV or less in HSE06-D3(BJ) and RPBE (under 1%), and by 0.031 eV in rev-vdW-DF2 (3%). In the 38 quickest of 64 cases that were repeated whole, r²SCAN+rVV10's values differed by a median 0.013 eV (1%). But three of those searches ended with another path or site, and had values up to fourfold, or 1.5 eV, apart. RPBE has no dispersion term, so can put a state that dispersion binds, as it does a large adsorbed molecule, far too high. The methods' agreement is therefore also counted without it."}, {"for": ["Si(100)-(2×1), with one H on each dimer atom"], "about": "Plane-wave PAW DFT on slabs in VASP 6.6.1, with no zero-point terms. A learned potential proposed the structures, r²SCAN+rVV10 converged them, and any other method is a single point on those. This sort of step hasn't been checked against measurements. Where 17 of our saddles' energies from the gas were set against experiments, mostly for small molecules on silicon and metals, r²SCAN+rVV10 was off by 0.38 eV on average (70% of their mean size), and too low in 16. On the same structures the error was 0.30 eV (55%) in rev-vdW-DF2, 0.28 eV (51%) in RPBE. These checks, and any counts of repeated searches, are from calculations in our DFT code, another code. On our DFT code's structures for 81 cases, VASP's barriers and energies differed from that code's by a mean 0.016 eV in r²SCAN+rVV10 (1.4% of their mean size), by 0.009 eV or less in HSE06-D3(BJ) and RPBE (under 1%), and by 0.031 eV in rev-vdW-DF2 (3%). In the 38 quickest of 64 cases that were repeated whole, r²SCAN+rVV10's values differed by a median 0.013 eV (1%). But three of those searches ended with another path or site, and had values up to fourfold, or 1.5 eV, apart. RPBE has no dispersion term, so can put a state that dispersion binds, as it does a large adsorbed molecule, far too high. The methods' agreement is therefore also counted without it."}, {"for": ["Si(100)-(2×1), with one NH₂ and one H on each dimer, and every NH₂ on the same side of the row", "Si(100)-(2×1), with one OH and one H on each dimer, and every OH on the same side of the row", "amorphous SiO₂ with 4.1 OH per nm²", "α-cristobalite SiO₂(101) with 4.9 NH₂ per nm²"], "about": "Plane-wave PAW DFT on slabs in VASP 6.6.1, with no zero-point terms. A learned potential proposed the structures, r²SCAN+rVV10 converged them, and any other method is a single point on those. This sort of step missed our check against measurements. Against 4 measured apparent activation energies, of silanes with silica's OH and of water with Al–CH₃, with zero-point terms added, r²SCAN+rVV10 was off by 0.27 eV on average (31% of their mean size), and too low in 2. On the same structures the error was 0.26 eV (30%) in HSE06-D3(BJ), 0.28 eV (33%) in rev-vdW-DF2, 0.48 eV (56%) in RPBE. Of 5 differences over 0.3 eV between those cases, r²SCAN+rVV10 had the right sign in 3, and was off by 0.45 eV (55%) on average. One reference was measured in supercritical CO₂, and one is our slope through two measured rates. No barrier of a metal precursor, or on a nitride, was checked. As a rough test of energies, one molecule's ligand exchanges in r²SCAN+rVV10 released this share of a whole cycle's measured heat, which includes the film's condensation: 72% for Al₂O₃. These checks, and any counts of repeated searches, are from calculations in our DFT code, another code. On our DFT code's structures for 81 cases, VASP's barriers and energies differed from that code's by a mean 0.016 eV in r²SCAN+rVV10 (1.4% of their mean size), by 0.009 eV or less in HSE06-D3(BJ) and RPBE (under 1%), and by 0.031 eV in rev-vdW-DF2 (3%). In the 38 quickest of 64 cases that were repeated whole, r²SCAN+rVV10's values differed by a median 0.013 eV (1%). But three of those searches ended with another path or site, and had values up to fourfold, or 1.5 eV, apart. RPBE has no dispersion term, so can put a state that dispersion binds, as it does a large adsorbed molecule, far too high. The methods' agreement is therefore also counted without it. A value “on a cluster” is a hybrid's on the slab, corrected to the named method on a cluster that is cut from it, and so isn't independent of that hybrid's."}, {"for": ["Si(111), with one H on each top Si atom"], "about": "Plane-wave PAW DFT on slabs in VASP 6.6.1, with no zero-point terms. A learned potential proposed the structures, r²SCAN+rVV10 converged them, and any other method is a single point on those. This sort of step hasn't been checked against measurements. Where 17 of our saddles' energies from the gas were set against experiments, mostly for small molecules on silicon and metals, r²SCAN+rVV10 was off by 0.38 eV on average (70% of their mean size), and too low in 16. On the same structures the error was 0.30 eV (55%) in rev-vdW-DF2, 0.28 eV (51%) in RPBE. These checks, and any counts of repeated searches, are from calculations in our DFT code, another code. On our DFT code's structures for 81 cases, VASP's barriers and energies differed from that code's by a mean 0.016 eV in r²SCAN+rVV10 (1.4% of their mean size), by 0.009 eV or less in HSE06-D3(BJ) and RPBE (under 1%), and by 0.031 eV in rev-vdW-DF2 (3%). In the 38 quickest of 64 cases that were repeated whole, r²SCAN+rVV10's values differed by a median 0.013 eV (1%). But three of those searches ended with another path or site, and had values up to fourfold, or 1.5 eV, apart. RPBE has no dispersion term, so can put a state that dispersion binds, as it does a large adsorbed molecule, far too high. The methods' agreement is therefore also counted without it. A value “on a cluster” is a hybrid's on the slab, corrected to the named method on a cluster that is cut from it, and so isn't independent of that hybrid's."}], "members": [{"member": "AlN(10-10), with one NH₂ on each top Al and one H on each top N", "note": "Its own record lists a doubt.", "r²SCAN+rVV10": -0.88, "HSE06-D3(BJ)": -0.97, "rev-vdW-DF2": -0.74, "RPBE": 0.73}, {"member": "Si(100)-(2×1), with one H on each dimer atom", "note": "Its own record lists a doubt.", "r²SCAN+rVV10": -0.81, "HSE06-D3(BJ)": -0.95, "rev-vdW-DF2": -0.81, "RPBE": 0.61}, {"member": "Si(100)-(2×1), with one NH₂ and one H on each dimer, and every NH₂ on the same side of the row", "r²SCAN+rVV10": -0.74, "HSE06-D3(BJ)": -0.72, "rev-vdW-DF2": -0.62, "RPBE": 1.5, "ωB97M-V on a cluster": -0.82}, {"member": "Si(100)-(2×1), with one OH and one H on each dimer, and every OH on the same side of the row", "r²SCAN+rVV10": -0.99, "HSE06-D3(BJ)": -0.93, "rev-vdW-DF2": -0.85, "RPBE": 1.36, "ωB97M-V on a cluster": -1.05}, {"member": "Si(111), with one H on each top Si atom", "note": "Its own record lists a doubt.", "r²SCAN+rVV10": -0.6, "HSE06-D3(BJ)": -0.76, "rev-vdW-DF2": -0.64, "RPBE": 0.46, "ωB97M-V on a cluster": -0.73}, {"member": "amorphous SiO₂ with 4.1 OH per nm²", "note": "Its own record lists a doubt. It lies at whichever site of one amorphous patch its own search chose, so a difference from another member can be that of their sites.", "r²SCAN+rVV10": -1.27, "HSE06-D3(BJ)": -1.28, "rev-vdW-DF2": -1.17, "RPBE": 0.5, "ωB97M-V on a cluster": -1.24}, {"member": "hydroxylated monoclinic ZrO₂(-111), with 4.5 bridging OH per nm²", "note": "Its own record lists a doubt. In its adsorbed state a bond of the surface's own has already changed. Its largest rise ends at a product far above its lowest.", "r²SCAN+rVV10": -1.51, "HSE06-D3(BJ)": -1.78, "rev-vdW-DF2": -1.22, "RPBE": 0.82}, {"member": "α-cristobalite SiO₂(101) with 4.9 NH₂ per nm²", "r²SCAN+rVV10": -0.84, "HSE06-D3(BJ)": -0.84, "rev-vdW-DF2": -0.68, "RPBE": 0.78, "ωB97M-V on a cluster": -0.89}], "agreement": {"margin": 0.03, "all methods but RPBE and ωB97M-V on a cluster": {"on_each_member's_sign": {"agree": 8, "disagree": 0}, "on_each_pair's_order": {"agree": 23, "disagree": 3, "too_close_to_tell": 2}}, "all methods": {"on_each_member's_sign": {"agree": 0, "disagree": 8}, "on_each_pair's_order": {"agree": 12, "disagree": 15, "too_close_to_tell": 1}}, "HSE06-D3(BJ) against r²SCAN+rVV10": {"on_each_member's_sign": {"agree": 8, "disagree": 0}, "on_each_pair's_order": {"agree": 23, "disagree": 2, "too_close_to_tell": 3}, "mean_difference": -0.0737, "mean_absolute_difference_as_percent_of_the_mean_size": 9.8, "mean_absolute_difference_in_changes_between_members_as_percent_of_their_mean_size": 38.6}, "rev-vdW-DF2 against r²SCAN+rVV10": {"on_each_member's_sign": {"agree": 8, "disagree": 0}, "on_each_pair's_order": {"agree": 25, "disagree": 1, "too_close_to_tell": 2}, "mean_difference": 0.114, "mean_absolute_difference_as_percent_of_the_mean_size": 13.0, "mean_absolute_difference_in_changes_between_members_as_percent_of_their_mean_size": 33.9}, "RPBE against r²SCAN+rVV10": {"on_each_member's_sign": {"agree": 0, "disagree": 8}, "on_each_pair's_order": {"agree": 12, "disagree": 15, "too_close_to_tell": 1}, "mean_difference": 1.8, "mean_absolute_difference_as_percent_of_the_mean_size": 188.5, "mean_absolute_difference_in_changes_between_members_as_percent_of_their_mean_size": 162.7}, "ωB97M-V on a cluster against r²SCAN+rVV10": {"on_each_member's_sign": {"agree": 5, "disagree": 0}, "on_each_pair's_order": {"agree": 10, "disagree": 0}, "mean_difference": -0.058, "mean_absolute_difference_as_percent_of_the_mean_size": 7.9, "mean_absolute_difference_in_changes_between_members_as_percent_of_their_mean_size": 22.0}}}, {"quantity": "the reaction energy, in eV", "methods_and_checks": [{"for": ["AlN(10-10), with one NH₂ on each top Al and one H on each top N", "hydroxylated monoclinic ZrO₂(-111), with 4.5 bridging OH per nm²"], "about": "Plane-wave PAW DFT on slabs in VASP 6.6.1, with no zero-point terms. A learned potential proposed the structures, r²SCAN+rVV10 converged them, and any other method is a single point on those. This sort of step missed our check against measurements. Against 4 measured apparent activation energies, of silanes with silica's OH and of water with Al–CH₃, with zero-point terms added, r²SCAN+rVV10 was off by 0.27 eV on average (31% of their mean size), and too low in 2. On the same structures the error was 0.26 eV (30%) in HSE06-D3(BJ), 0.28 eV (33%) in rev-vdW-DF2, 0.48 eV (56%) in RPBE. Of 5 differences over 0.3 eV between those cases, r²SCAN+rVV10 had the right sign in 3, and was off by 0.45 eV (55%) on average. One reference was measured in supercritical CO₂, and one is our slope through two measured rates. No barrier of a metal precursor, or on a nitride, was checked. As a rough test of energies, one molecule's ligand exchanges in r²SCAN+rVV10 released this share of a whole cycle's measured heat, which includes the film's condensation: 72% for Al₂O₃. These checks, and any counts of repeated searches, are from calculations in our DFT code, another code. On our DFT code's structures for 81 cases, VASP's barriers and energies differed from that code's by a mean 0.016 eV in r²SCAN+rVV10 (1.4% of their mean size), by 0.009 eV or less in HSE06-D3(BJ) and RPBE (under 1%), and by 0.031 eV in rev-vdW-DF2 (3%). In the 38 quickest of 64 cases that were repeated whole, r²SCAN+rVV10's values differed by a median 0.013 eV (1%). But three of those searches ended with another path or site, and had values up to fourfold, or 1.5 eV, apart. RPBE has no dispersion term, so can put a state that dispersion binds, as it does a large adsorbed molecule, far too high. The methods' agreement is therefore also counted without it."}, {"for": ["Si(100)-(2×1), with one H on each dimer atom"], "about": "Plane-wave PAW DFT on slabs in VASP 6.6.1, with no zero-point terms. A learned potential proposed the structures, r²SCAN+rVV10 converged them, and any other method is a single point on those. This sort of step hasn't been checked against measurements. Where 17 of our saddles' energies from the gas were set against experiments, mostly for small molecules on silicon and metals, r²SCAN+rVV10 was off by 0.38 eV on average (70% of their mean size), and too low in 16. On the same structures the error was 0.30 eV (55%) in rev-vdW-DF2, 0.28 eV (51%) in RPBE. These checks, and any counts of repeated searches, are from calculations in our DFT code, another code. On our DFT code's structures for 81 cases, VASP's barriers and energies differed from that code's by a mean 0.016 eV in r²SCAN+rVV10 (1.4% of their mean size), by 0.009 eV or less in HSE06-D3(BJ) and RPBE (under 1%), and by 0.031 eV in rev-vdW-DF2 (3%). In the 38 quickest of 64 cases that were repeated whole, r²SCAN+rVV10's values differed by a median 0.013 eV (1%). But three of those searches ended with another path or site, and had values up to fourfold, or 1.5 eV, apart. RPBE has no dispersion term, so can put a state that dispersion binds, as it does a large adsorbed molecule, far too high. The methods' agreement is therefore also counted without it."}, {"for": ["Si(100)-(2×1), with one NH₂ and one H on each dimer, and every NH₂ on the same side of the row", "Si(100)-(2×1), with one OH and one H on each dimer, and every OH on the same side of the row", "amorphous SiO₂ with 4.1 OH per nm²", "α-cristobalite SiO₂(101) with 4.9 NH₂ per nm²"], "about": "Plane-wave PAW DFT on slabs in VASP 6.6.1, with no zero-point terms. A learned potential proposed the structures, r²SCAN+rVV10 converged them, and any other method is a single point on those. This sort of step missed our check against measurements. Against 4 measured apparent activation energies, of silanes with silica's OH and of water with Al–CH₃, with zero-point terms added, r²SCAN+rVV10 was off by 0.27 eV on average (31% of their mean size), and too low in 2. On the same structures the error was 0.26 eV (30%) in HSE06-D3(BJ), 0.28 eV (33%) in rev-vdW-DF2, 0.48 eV (56%) in RPBE. Of 5 differences over 0.3 eV between those cases, r²SCAN+rVV10 had the right sign in 3, and was off by 0.45 eV (55%) on average. One reference was measured in supercritical CO₂, and one is our slope through two measured rates. No barrier of a metal precursor, or on a nitride, was checked. As a rough test of energies, one molecule's ligand exchanges in r²SCAN+rVV10 released this share of a whole cycle's measured heat, which includes the film's condensation: 72% for Al₂O₃. These checks, and any counts of repeated searches, are from calculations in our DFT code, another code. On our DFT code's structures for 81 cases, VASP's barriers and energies differed from that code's by a mean 0.016 eV in r²SCAN+rVV10 (1.4% of their mean size), by 0.009 eV or less in HSE06-D3(BJ) and RPBE (under 1%), and by 0.031 eV in rev-vdW-DF2 (3%). In the 38 quickest of 64 cases that were repeated whole, r²SCAN+rVV10's values differed by a median 0.013 eV (1%). But three of those searches ended with another path or site, and had values up to fourfold, or 1.5 eV, apart. RPBE has no dispersion term, so can put a state that dispersion binds, as it does a large adsorbed molecule, far too high. The methods' agreement is therefore also counted without it. A value “on a cluster” is a hybrid's on the slab, corrected to the named method on a cluster that is cut from it, and so isn't independent of that hybrid's."}, {"for": ["Si(111), with one H on each top Si atom"], "about": "Plane-wave PAW DFT on slabs in VASP 6.6.1, with no zero-point terms. A learned potential proposed the structures, r²SCAN+rVV10 converged them, and any other method is a single point on those. This sort of step hasn't been checked against measurements. Where 17 of our saddles' energies from the gas were set against experiments, mostly for small molecules on silicon and metals, r²SCAN+rVV10 was off by 0.38 eV on average (70% of their mean size), and too low in 16. On the same structures the error was 0.30 eV (55%) in rev-vdW-DF2, 0.28 eV (51%) in RPBE. These checks, and any counts of repeated searches, are from calculations in our DFT code, another code. On our DFT code's structures for 81 cases, VASP's barriers and energies differed from that code's by a mean 0.016 eV in r²SCAN+rVV10 (1.4% of their mean size), by 0.009 eV or less in HSE06-D3(BJ) and RPBE (under 1%), and by 0.031 eV in rev-vdW-DF2 (3%). In the 38 quickest of 64 cases that were repeated whole, r²SCAN+rVV10's values differed by a median 0.013 eV (1%). But three of those searches ended with another path or site, and had values up to fourfold, or 1.5 eV, apart. RPBE has no dispersion term, so can put a state that dispersion binds, as it does a large adsorbed molecule, far too high. The methods' agreement is therefore also counted without it. A value “on a cluster” is a hybrid's on the slab, corrected to the named method on a cluster that is cut from it, and so isn't independent of that hybrid's."}], "members": [{"member": "AlN(10-10), with one NH₂ on each top Al and one H on each top N", "note": "Its own record lists a doubt.", "r²SCAN+rVV10": -0.64, "HSE06-D3(BJ)": -0.89, "rev-vdW-DF2": -0.48, "RPBE": 0.99}, {"member": "Si(100)-(2×1), with one H on each dimer atom", "note": "Its own record lists a doubt.", "r²SCAN+rVV10": -0.17, "HSE06-D3(BJ)": -0.5, "rev-vdW-DF2": -0.22, "RPBE": 1.04}, {"member": "Si(100)-(2×1), with one NH₂ and one H on each dimer, and every NH₂ on the same side of the row", "r²SCAN+rVV10": -0.76, "HSE06-D3(BJ)": -0.91, "rev-vdW-DF2": -0.7, "RPBE": 0.41}, {"member": "Si(100)-(2×1), with one OH and one H on each dimer, and every OH on the same side of the row", "r²SCAN+rVV10": -1.67, "HSE06-D3(BJ)": -1.8, "rev-vdW-DF2": -1.59, "RPBE": -0.51}, {"member": "Si(111), with one H on each top Si atom", "note": "Its own record lists a doubt.", "r²SCAN+rVV10": 0.53, "HSE06-D3(BJ)": 0.12, "rev-vdW-DF2": 0.4, "RPBE": 1.32}, {"member": "amorphous SiO₂ with 4.1 OH per nm²", "note": "Its own record lists a doubt. It lies at whichever site of one amorphous patch its own search chose, so a difference from another member can be that of their sites.", "r²SCAN+rVV10": -1.95, "HSE06-D3(BJ)": -2.12, "rev-vdW-DF2": -1.88, "RPBE": -0.87}, {"member": "hydroxylated monoclinic ZrO₂(-111), with 4.5 bridging OH per nm²", "note": "Its own record lists a doubt. In RPBE another of its products lies lower. Its largest rise ends at a product far above its lowest.", "r²SCAN+rVV10": -2.18, "HSE06-D3(BJ)": -2.5, "rev-vdW-DF2": -1.8, "RPBE": 0.15}, {"member": "α-cristobalite SiO₂(101) with 4.9 NH₂ per nm²", "r²SCAN+rVV10": -0.66, "HSE06-D3(BJ)": -0.78, "rev-vdW-DF2": -0.54, "RPBE": 0.45}], "agreement": {"margin": 0.03, "all methods but RPBE": {"on_each_member's_sign": {"agree": 8, "disagree": 0}, "on_each_pair's_order": {"agree": 25, "disagree": 2, "too_close_to_tell": 1}}, "all methods": {"on_each_member's_sign": {"agree": 3, "disagree": 5}, "on_each_pair's_order": {"agree": 24, "disagree": 3, "too_close_to_tell": 1}}, "HSE06-D3(BJ) against r²SCAN+rVV10": {"on_each_member's_sign": {"agree": 8, "disagree": 0}, "on_each_pair's_order": {"agree": 26, "disagree": 0, "too_close_to_tell": 2}, "mean_difference": -0.235, "mean_absolute_difference_as_percent_of_the_mean_size": 22.0, "mean_absolute_difference_in_changes_between_members_as_percent_of_their_mean_size": 11.7}, "rev-vdW-DF2 against r²SCAN+rVV10": {"on_each_member's_sign": {"agree": 8, "disagree": 0}, "on_each_pair's_order": {"agree": 26, "disagree": 1, "too_close_to_tell": 1}, "mean_difference": 0.0863, "mean_absolute_difference_as_percent_of_the_mean_size": 12.3, "mean_absolute_difference_in_changes_between_members_as_percent_of_their_mean_size": 15.5}, "RPBE against r²SCAN+rVV10": {"on_each_member's_sign": {"agree": 3, "disagree": 5}, "on_each_pair's_order": {"agree": 25, "disagree": 2, "too_close_to_tell": 1}, "mean_difference": 1.31, "mean_absolute_difference_as_percent_of_the_mean_size": 122.4, "mean_absolute_difference_in_changes_between_members_as_percent_of_their_mean_size": 44.6}}}]}